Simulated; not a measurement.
{"formula": "Ag2CuRhO4", "space_group": "P2/m", "property": "band gap", "method": {"name": "HSE06, without phonons or spin–orbit coupling", "program": "dft", "known_error": "In our tests on nine magnetic oxides of copper, HSE06's gap was always wider than the measured one, by 1.4 eV on average."}, "notes": ["Whether the gap is direct is judged in the zone of the magnetic cell, which is twice as large as the crystal's primitive cell and folds its bands.", "The remaining notes are on the crystal's structure and ground state.", "Without a U, r²SCAN can turn an insulating oxide or halide with moments into a metal.", "r²SCAN can give a metal moments that are too large, or that the real one lacks, and can choose the wrong order."], "values": {"band_gap_eV": 0.82, "gap_type": "indirect", "least_direct_gap_eV": 1.04}, "structure": {"cell": {"a": 5.222, "b": 3.026, "c": 6.447, "beta": 106.15}, "sites": [["Ag", "1a", 0, 0, 0], ["Ag", "1e", 0.5, 0.5, 0], ["Cu", "1f", 0, 0.5, 0.5], ["Rh", "1g", 0.5, 0, 0.5], ["O", "2m", 0.109, 0, 0.3366], ["O", "2n", 0.3858, 0.5, 0.6628]], "relaxed_in": "r²SCAN", "starting_structure": "a calculated one, made by putting other elements into a structure from the Materials Project or the Crystallography Open Database and relaxing it with the learned potential PET-OMat"}, "ground_state": {"method": "r²SCAN", "program": "dft", "energy_above_hull_meV_per_atom": 0, "band_gap_eV": 0.0, "magnetic_order": "antiferromagnetic"}, "notes_on_the_results": {"notes": ["The structure was relaxed as a metal's, since r²SCAN leaves it no gap."]}, "run_times": {"this_property": ["HSE06 single point with band energies (16 atoms, 72 k-points, bands at 7 k-points, spin-polarised): 1.9 min on 16 vCPUs (AMD EPYC).", "PBEsol+U single point, 6 runs (16 atoms, 18 k-points, spin-polarised): 10 to 13 s each on 4 vCPUs (AMD EPYC), summing to 67 s.", "PBEsol+U search for the lowest filling of the orbitals (16 atoms, 18 k-points, spin-polarised, light settings): 9 s on 4 vCPUs (AMD EPYC).", "HSE06 single point with band energies (16 atoms, 72 k-points, bands at 7 k-points, spin-polarised): 10 min on 16 vCPUs (AMD EPYC).", "Together these used 3.4 vCPU-hours."]}}